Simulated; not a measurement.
{"formula": "VF5", "space_group": "Pnma", "property": "band gap", "method": {"name": "HSE06, without phonons or spin–orbit coupling, but for the values that name the coupling", "program": "dft", "known_error": "We have no test on such crystals, and in our tests on other compounds of early transition metals HSE06 was usually wider than the measured gap, mostly an edge of absorption, by 0.4 to 1.0 eV."}, "notes": ["HSE06's band edges were sought on its k-mesh, at points where the ground state's bands lie at or near their edges, and where its own levels pointed to a narrower gap. So a place that symmetry doesn't fix is usually taken from those bands, and is only rough.", "Coordinates of k are in the reciprocal axes of the conventional cell.", "The remaining notes are on the crystal's structure and ground state.", "A crystal with this formula and space group has been made, but this one began from another, predicted structure, and needn't have the same arrangement of atoms."], "caution": "The crystal's structure or ground state is in some doubt; see the notes after the results.", "structure": {"cell": {"a": 5.124, "b": 8.302, "c": 7.693}, "sites": [["V", "4c", 0.2347, 0.25, 0.0643], ["F", "4c", 0.0343, 0.25, 0.531], ["F", "4c", 0.0572, 0.25, 0.879], ["F", "4c", 0.4295, 0.25, 0.2943], ["F", "8d", 0.234, 0.0443, 0.1025]], "relaxed_in": "r²SCAN+rVV10", "starting_structure": "a calculated one from the Materials Project"}, "values": {"band_gap_eV": 4.79, "gap_type": "indirect, but nearly direct", "valence_top_at": "near k = (0.25, 0, 0)", "conduction_bottom_at": "Γ", "least_direct_gap_eV": 4.8, "least_direct_gap_at": "Γ", "band_gap_with_spin_orbit_eV": 4.79}, "ground_state": {"method": "r²SCAN+rVV10", "program": "dft", "energy_above_hull_meV_per_atom": 10, "band_gap_eV": 3.27, "magnetic_order": "none"}, "notes_on_the_results": {"notes": ["Spin–orbit coupling doesn't change the gap in r²SCAN on this structure, and so is taken not to change HSE06's.", "The remaining notes are on the crystal's structure and ground state.", "The crystal lies 10 meV per atom above another structure of this formula, a measured one (COD 1533109) in space group Pnma too but with its atoms arranged differently."]}, "run_times": {"this_property": ["HSE06 single point with band energies (24 atoms, 16 k-points, bands at 1 k-point): 13 s on 16 vCPUs (AMD EPYC).", "r²SCAN single point (24 atoms, 45 k-points): 12 s on 4 vCPUs (AMD EPYC).", "r²SCAN single point (24 atoms, 128 k-points): 9 s on 16 vCPUs (AMD EPYC).", "r²SCAN single point with band energies, 2 runs (24 atoms, 45 k-points): 7 s (bands at 19 k-points) and 10 s (bands at 56 k-points) on 16 vCPUs (AMD EPYC).", "r²SCAN+SOC single point with band energies (24 atoms, 45 k-points, with a search for the band edges over many further k-points): 14 s on 16 vCPUs (AMD EPYC).", "Together these used 15 vCPU-minutes.", "Of these, the runs added for a study of the band edges with spin–orbit coupling (methods run: r²SCAN, r²SCAN+SOC) used 11 vCPU-minutes.", "A calculation may also rest on runs that weren't added for it."]}}